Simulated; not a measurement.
{"formula": "NaEu(C2O4)(SO3)·3H2O", "space_group": "P-1", "property": "Bader charges", "method": {"name": "r²SCAN+rVV10, with Bader's analysis of the density", "program": "our DFT code", "known_error": "In our tests on over 100 crystals, our DFT code's and VASP's mean charges of an element differed by 0.01 e in the median, and by about 0.3 e at most, in perchlorates, where our DFT code's match a calculation with all the electrons."}, "notes": ["Sites are numbered by element in the order of the structure's list, and are given only where an element's atoms differ by 0.05 e or more.", "A Bader charge is not an oxidation state: in a salt it's usually smaller, and in an alloy it also counts how the atoms share the space.", "Our own script averages the atoms' charges, and gives any maximum of the density on a bond between two like atoms of a non-metal or metalloid to those atoms.", "The remaining notes are on the crystal's structure and ground state.", "r²SCAN puts Eu's filled 4f levels too high, which narrows the gap of a compound of divalent Eu or closes it, and its volume can be 5% too small. It also binds trivalent Eu too weakly, by about 0.6 eV for each Eu atom beyond its usual error, in our test against measurement.", "Beside the open 4f shell of trivalent Ce, Eu or Yb, the gap in r²SCAN+rVV10 usually opens at the 4f levels, and was 4 to 8 times too narrow in our tests on five oxides.", "r²SCAN+rVV10 can choose the wrong magnetic order, or give one to a crystal that really has none."], "caution": "The crystal's structure or ground state is in some doubt; see the notes after the results.", "values": {"mean_charges_e": {"Na": 0.89, "Eu": 2.2, "H": 0.63, "C": 1.75, "S": 2.64, "O": -1.3}, "charges_of_unlike_sites_e": {"O1": -1.27, "O2": -1.37, "O3": -1.28, "O4": -1.28, "O5": -1.26, "O6": -1.37, "O7": -1.38, "O8": -1.26, "O9": -1.27, "O10": -1.27}, "mean_basin_volumes_Å3": {"Na": 8.4, "Eu": 14.5, "H": 2.0, "C": 4.9, "S": 13.1, "O": 16.1}}, "structure": {"cell": {"a": 6.279, "b": 8.388, "c": 9.484, "alpha": 89.16, "beta": 72.04, "gamma": 69.47}, "sites": [["Na", "2i", 0.2387, 0.4653, 0.0651], ["Eu", "2i", 0.3748, 0.1283, 0.3378], ["H", "2i", 0.0425, 0.2078, 0.9594], ["H", "2i", 0.1152, 0.7162, 0.8754], ["H", "2i", 0.0734, 0.0287, 0.7517], ["H", "2i", 0.1568, 0.1806, 0.7154], ["H", "2i", 0.4254, 0.6925, 0.1959], ["H", "2i", 0.4946, 0.4926, 0.7515], ["C", "2i", 0.0047, 0.4702, 0.5766], ["C", "2i", 0.4709, 0.9197, 0.0232], ["S", "2i", 0.2617, 0.7678, 0.55], ["O", "2i", 0.0028, 0.6977, 0.9648], ["O", "2i", 0.0054, 0.8847, 0.6348], ["O", "2i", 0.11, 0.42, 0.3129], ["O", "2i", 0.1284, 0.3157, 0.577], ["O", "2i", 0.1712, 0.0848, 0.778], ["O", "2i", 0.3746, 0.7029, 0.6727], ["O", "2i", 0.3888, 0.8929, 0.4837], ["O", "2i", 0.4055, 0.9065, 0.1604], ["O", "2i", 0.4711, 0.5711, 0.1667], ["O", "2i", 0.4935, 0.8152, 0.9215]], "relaxed_in": "r²SCAN+rVV10", "starting_structure": "a measured one from the Crystallography Open Database"}, "ground_state": {"method": "r²SCAN+rVV10", "program": "our DFT code", "energy_above_hull_meV_per_atom": 64, "magnetic_order": "ferromagnetic", "kind_of_order_is_decided_in_this_method": false}, "notes_on_the_results": {"notes": ["The remaining notes are on the crystal's structure and ground state.", "Its Eu has a moment of about 6 μB, which marks it as trivalent, or nearly so. The real trivalent ion has no moment in its ground state, since its orbital moment, which is left out here, cancels its spin. r²SCAN+rVV10 also puts its one empty majority-spin 4f level at or just above the Fermi level, which closes any real gap or makes it far too narrow.", "The magnetic order is undecided, since the lowest states are too close to rank with confidence."]}, "run_times": {"this_property": ["Our DFT code, r²SCAN+rVV10 single point with Bader charges (42 atoms, 96 k-points, spin-polarised): 3.3 min on 16 vCPUs (AMD EPYC)."]}}